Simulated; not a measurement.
{"formula": "Rh6IrPt", "space_group": "P4/mmm", "property": "electric field gradients and quadrupole couplings", "method": {"name": "r²SCAN", "program": "dft", "known_error": "These runs use's own PAW data, which differ from the ground state's."}, "notes": ["The gradients are for atoms at rest. Vzz is the tensor's principal value of largest size. A coupling is the size of eQVzz/h, for the isotope's tabulated quadrupole moment Q (Stone, IAEA, INDC(NDS)-0833, 2021). A site's number counts its element's sites in the structure's order.", "Spin–orbit coupling is left out, which can move the gradients at and beside Ir and Pt. In our tests it moved some heavy elements' by next to nothing, and Bi's in Bi₂Se₃ by over half.", "We haven't compared a gradient at Pt with measurement, so the known error doesn't cover it."], "caution": "Some of these results are doubtful; see the notes after them.", "structure": {"cell": {"a": 3.82, "c": 7.653}, "sites": [["Rh", "1a", 0, 0, 0], ["Rh", "1b", 0, 0, 0.5], ["Rh", "4i", 0, 0.5, 0.2453], ["Ir", "1c", 0.5, 0.5, 0], ["Pt", "1d", 0.5, 0.5, 0.5]], "relaxed_in": "r²SCAN", "starting_structure": "a calculated one from the Open Quantum Materials Database"}, "values": {"sites": {"Rh1": {"Vzz_1e21_V_per_m2": -0.57, "asymmetry": 0.0}, "Rh2": {"Vzz_1e21_V_per_m2": 1.3, "asymmetry": 0.0}, "Rh3": {"Vzz_1e21_V_per_m2": 0.44, "asymmetry": 0.06}, "Ir": {"Vzz_1e21_V_per_m2": -2.3, "asymmetry": 0.0, "Vzz_axis": "along c", "isotope": "191Ir", "quadrupole_coupling_size_MHz": 45.3, "highest_NQR_line_MHz": 22.7}, "Pt": {"Vzz_1e21_V_per_m2": 0.85, "asymmetry": 0.0}}}, "ground_state": {"method": "r²SCAN", "program": "dft", "energy_above_hull_meV_per_atom": 0, "magnetic_order": "none"}, "notes_on_the_results": {"notes": ["At Ir, a coarser mesh of k-points changes the gradient by 6%.", "By Löwdin's projections in the DFT code, Ir's d orbitals hold 7.79 electrons, and dxy + dx²−y² − (dxz + dyz)/2 − dz² is 0.00, with z along the axis of Vzz. These counts move charge from anions to cations, so they compare only between sites with like neighbours, and to about 0.03 electron. A positive imbalance makes Vzz more positive, but uneven p orbitals, which aren't counted, often outweigh it.", "The gradient at Pt is what is left of large parts that cancel.", "The gradient at Ir is less sure than the known error says.", "At Rh1, Rh2, Rh3 and Pt, a coarser mesh of k-points may change the gradient by up to a quarter, or by 0.04 × 10²¹ V/m² where it is small."]}, "run_times": {"this_property": ["r²SCAN single point with electric field gradients (8 atoms, 3,388 k-points): 1.7 min on 4 vCPUs (Intel Xeon).", "r²SCAN single point with electric field gradients on a coarser k-mesh as a check (8 atoms, 1,690 k-points): 34 s on 4 vCPUs (Intel Xeon).", "r²SCAN single point (8 atoms, 810 k-points): 24 s on 4 vCPUs (AMD EPYC).", "Together these used 11 vCPU-minutes."]}}